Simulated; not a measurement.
{"material": "Cd(0001) on Si-ended CoSi(111) (FeSi structure)", "family": "metal films on silicides and a germanide", "design": {"metal": "Cd(0001)", "substrate": "CoSi(111):Si"}, "interface": "Cd(0001) on Si-ended CoSi(111) (FeSi structure)", "metal_structure": "hcp", "model": "A clean film on a clean face, at 0 K. It is strained to a common cell with at least six of its atoms to a layer, and never to a smaller one or a multiple of that, even where the two lattices match, so it usually meets the face at many different sites. The work of adhesion is the work to part them, or twice the metal's surface energy if that is less. The contact angle follows from it by the Young–Dupré equation.", "method": "r²SCAN+rVV10 with PAW at 450 eV, in the DFT code. The learned potential PET-MAD searched for the face's reconstruction and the film's placing, and DFT relaxed the lowest that it found, with the ceramic's lower half held and the film's outer layers rigid. There is no dipole correction. Each material's crystal and surface energy, and an insulator's band edges, were calculated once beforehand, and aren't among this design's timed runs.", "check_against_measurements": {"summary": "No measurement of wetting was found for these crystals, so the values are unchecked. On insulating oxides and halides, the same method's changes were 0.73 J/m² off, against 0.84 for predicting none.", "properties": {}}, "warnings": ["This face's ending names its highest atoms, or an ionic crystal's highest cation, which needn't make up its whole outer plane."], "work_of_adhesion_J_per_m2": 0.92, "work_to_part_J_per_m2": 1.85, "work_to_part_before_sides_relax_J_per_m2": 2.28, "work_to_part_by_PET_MAD_J_per_m2": 1.46, "given_back_as_sides_relax_J_per_m2": {"film": 0.3, "ceramic": 0.12}, "contact_angle_degrees": 0, "metal_surface_energy_J_per_m2": 0.46, "ceramic_surface_energy_mean_of_both_faces_J_per_m2": 2.83, "first_layer_above_highest_ceramic_atom_angstrom": 1.71, "first_layer_to_nearest_ceramic_atom": {"Cd–Co": {"least_angstrom": 2.54, "mean_angstrom": 2.88, "film_atoms": 13, "film_atoms_near_the_least": 9, "near_means_within_angstrom": 0.35}, "Cd–Si": {"least_angstrom": 2.64, "mean_angstrom": 2.9, "film_atoms": 13, "film_atoms_near_the_least": 9, "near_means_within_angstrom": 0.35}}, "in_the_top_angstrom_of_a_cell_of_the_bare_face": "1 Si and 3 Co", "area_angstrom2": 99.5, "film_principal_strains": [0.0013, 0.0013], "angle_as_laid_between_film_shortest_in_plane_bond_and_face_shortest_repeat_degrees": 16.1, "k_mesh": [3, 3, 1], "crystals": ["CoSi is indexed in P213, with a = 4.376 Å, as DFT relaxed it. It started from the Crystallography Open Database's entry 1010036, which PET-MAD relaxed first."], "structure_relaxed_by_PET_MAD": {"cell_angstrom": [[-9.282, 5.359, 0.0], [-9.282, -5.359, 0.0], [0.0, 0.0, 30.949]], "elements": ["Co", "Co", "Co", "Si", "Si", "Si", "Si", "Si", "Si", "Si", "Si", "Si", "Co", "Co", "Co", "Co", "Co", "Co", "Co", "Co", "Co", "Si", "Si", "Si", "Co", "Co", "Co", "Si", "Si", "Si", "Si", "Si", "Si", "Si", "Si", "Si", "Co", "Co", "Co", "Co", "Co", "Co", "Co", "Co", "Co", "Si", "Si", "Si", "Co", "Co", "Co", "Si", "Si", "Si", "Si", "Si", "Si", "Si", "Si", "Si", "Co", "Co", "Co", "Co", "Co", "Co", "Co", "Co", "Co", "Si", "Si", "Si", "Co", "Co", "Co", "Si", "Si", "Si", "Si", "Si", "Si", "Si", "Si", "Si", "Co", "Co", "Co", "Co", "Co", "Co", "Co", "Co", "Co", "Si", "Si", "Si", "Cd", "Cd", "Cd", "Cd", "Cd", "Cd", "Cd", "Cd", "Cd", "Cd", "Cd", "Cd", "Cd", "Cd", "Cd", "Cd", "Cd", "Cd", "Cd", "Cd", "Cd", "Cd", "Cd", "Cd", "Cd", "Cd", "Cd", "Cd", "Cd", "Cd", "Cd", "Cd", "Cd", "Cd", "Cd", "Cd", "Cd", "Cd", "Cd", "Cd", "Cd", "Cd", "Cd", "Cd", "Cd", "Cd", "Cd", "Cd", "Cd", "Cd", "Cd", "Cd"], "positions_angstrom": [[-6.189, 3.572, 5.5], [-9.283, -1.788, 5.5], [-12.378, 3.572, 5.5], [-8.672, 0.265, 5.999], [-2.484, 0.265, 5.999], [-14.86, 0.265, 5.999], [-8.272, 3.075, 5.998], [-11.366, -2.284, 5.998], [-5.178, -2.284, 5.998], [-10.906, 2.016, 5.998], [-4.717, 2.016, 5.998], [-7.812, -3.343, 5.998], [-6.884, 1.392, 6.777], [-9.978, -3.967, 6.777], [-13.072, 1.392, 6.777], [-13.237, -1.299, 6.777], [-7.048, -1.299, 6.777], [-10.142, 4.06, 6.777], [-17.011, -0.096, 6.778], [-10.823, -0.096, 6.778], [-4.635, -0.096, 6.778], [-6.189, 3.572, 7.635], [-9.283, -1.787, 7.635], [-12.377, 3.572, 7.635], [-9.283, 1.786, 7.872], [-3.095, 1.786, 7.872], [-15.471, 1.786, 7.872], [-8.702, 3.917, 8.521], [-11.796, -1.442, 8.521], [-5.608, -1.442, 8.521], [-11.419, 1.223, 8.521], [-5.231, 1.223, 8.521], [-8.325, -4.136, 8.521], [-7.727, 0.217, 8.521], [-1.539, 0.217, 8.521], [-13.915, 0.217, 8.521], [-16.118, -0.372, 9.318], [-9.93, -0.372, 9.318], [-3.742, -0.372, 9.318], [-7.09, 2.304, 9.318], [-10.184, -3.055, 9.318], [-13.278, 2.304, 9.318], [-13.921, -1.934, 9.318], [-7.733, -1.934, 9.318], [-10.827, 3.426, 9.318], [-9.282, 1.786, 10.128], [-3.094, 1.786, 10.128], [-6.188, -3.573, 10.128], [-12.376, 0.0, 10.363], [-6.188, 0.0, 10.363], [0.0, 0.0, 10.363], [-5.608, 2.113, 11.084], [-8.707, -3.254, 11.077], [-11.796, 2.11, 11.08], [-14.494, -0.559, 11.078], [-8.308, -0.55, 11.083], [-2.113, -0.554, 11.088], [-7.75, 3.804, 11.085], [-10.841, -1.556, 11.077], [-4.648, -1.558, 11.077], [-9.948, 3.185, 11.844], [-13.033, -2.178, 11.852], [-6.856, -2.184, 11.808], [-10.169, 0.52, 11.844], [-3.968, 0.515, 11.831], [-16.359, 0.51, 11.841], [-7.746, 1.67, 11.825], [-10.836, -3.704, 11.843], [-13.928, 1.65, 11.827], [-12.372, -0.012, 12.681], [-6.177, 0.016, 12.623], [-9.277, -5.353, 12.693], [-15.465, -1.789, 12.847], [-9.297, -1.786, 12.827], [-3.098, -1.788, 12.849], [-8.712, 0.351, 13.671], [-2.522, 0.339, 13.681], [-14.874, 0.293, 13.618], [-8.312, 3.017, 13.696], [-11.403, -2.336, 13.639], [-5.221, -2.33, 13.639], [-10.853, 2.008, 13.666], [-4.637, 2.004, 13.706], [-7.754, -3.356, 13.652], [-6.83, 1.42, 14.264], [-9.93, -3.896, 14.356], [-13.053, 1.451, 14.299], [-13.281, -1.295, 14.376], [-7.119, -1.267, 14.196], [-10.217, 4.076, 14.312], [-16.968, -0.155, 14.358], [-10.802, -0.155, 14.354], [-4.639, -0.169, 14.298], [-15.493, -1.86, 15.138], [-9.174, -1.727, 15.104], [-3.119, -1.735, 15.148], [-9.994, 2.497, 16.499], [-13.08, 2.907, 17.616], [-15.138, 1.333, 16.166], [-17.018, -0.721, 17.103], [-15.624, 4.227, 16.636], [-17.7, 2.15, 17.289], [-19.759, 0.06, 16.638], [-18.841, 5.166, 17.354], [-20.746, 2.784, 16.471], [-22.696, 0.667, 16.809], [-21.6, 5.646, 16.546], [-23.35, 3.508, 17.387], [-16.519, 6.935, 16.915], [-18.853, -1.273, 19.397], [-12.382, 4.923, 19.78], [-14.668, 2.942, 20.082], [-16.73, 0.826, 19.932], [-15.235, 5.749, 19.378], [-17.478, 3.759, 19.849], [-19.613, 1.627, 19.672], [-18.039, 6.642, 19.929], [-20.386, 4.496, 19.808], [-22.424, 2.42, 20.025], [-11.586, 2.029, 19.975], [-13.86, 0.199, 19.432], [-25.233, 3.34, 19.842], [-10.056, 2.485, 22.664], [-12.912, 3.309, 22.664], [-15.054, 1.248, 22.664], [-17.196, -0.813, 22.664], [-15.768, 4.134, 22.664], [-17.91, 2.073, 22.664], [-20.052, 0.012, 22.664], [-18.624, 4.958, 22.664], [-20.766, 2.897, 22.664], [-22.908, 0.836, 22.664], [-21.48, 5.783, 22.664], [-23.622, 3.722, 22.664], [-16.482, 7.02, 22.664], [-18.862, -1.225, 25.449], [-12.436, 4.958, 25.449], [-14.578, 2.897, 25.449], [-16.72, 0.836, 25.449], [-15.292, 5.783, 25.449], [-17.434, 3.722, 25.449], [-19.576, 1.66, 25.449], [-18.148, 6.607, 25.449], [-20.29, 4.546, 25.449], [-22.432, 2.485, 25.449], [-11.722, 2.073, 25.449], [-13.864, 0.012, 25.449], [-25.288, 3.309, 25.449]]}, "structure_relaxed_by_DFT": {"cell_angstrom": [[-9.282, 5.359, 0.0], [-9.282, -5.359, 0.0], [0.0, 0.0, 30.949]], "elements": ["Co", "Co", "Co", "Si", "Si", "Si", "Si", "Si", "Si", "Si", "Si", "Si", "Co", "Co", "Co", "Co", "Co", "Co", "Co", "Co", "Co", "Si", "Si", "Si", "Co", "Co", "Co", "Si", "Si", "Si", "Si", "Si", "Si", "Si", "Si", "Si", "Co", "Co", "Co", "Co", "Co", "Co", "Co", "Co", "Co", "Si", "Si", "Si", "Co", "Co", "Co", "Si", "Si", "Si", "Si", "Si", "Si", "Si", "Si", "Si", "Co", "Co", "Co", "Co", "Co", "Co", "Co", "Co", "Co", "Si", "Si", "Si", "Co", "Co", "Co", "Si", "Si", "Si", "Si", "Si", "Si", "Si", "Si", "Si", "Co", "Co", "Co", "Co", "Co", "Co", "Co", "Co", "Co", "Si", "Si", "Si", "Cd", "Cd", "Cd", "Cd", "Cd", "Cd", "Cd", "Cd", "Cd", "Cd", "Cd", "Cd", "Cd", "Cd", "Cd", "Cd", "Cd", "Cd", "Cd", "Cd", "Cd", "Cd", "Cd", "Cd", "Cd", "Cd", "Cd", "Cd", "Cd", "Cd", "Cd", "Cd", "Cd", "Cd", "Cd", "Cd", "Cd", "Cd", "Cd", "Cd", "Cd", "Cd", "Cd", "Cd", "Cd", "Cd", "Cd", "Cd", "Cd", "Cd", "Cd", "Cd"], "positions_angstrom": [[-6.189, 3.572, 5.5], [-9.283, -1.788, 5.5], [-12.378, 3.572, 5.5], [-8.672, 0.265, 5.999], [-2.484, 0.265, 5.999], [-14.86, 0.265, 5.999], [-8.272, 3.075, 5.998], [-11.366, -2.284, 5.998], [-5.178, -2.284, 5.998], [-10.906, 2.016, 5.998], [-4.717, 2.016, 5.998], [-7.812, -3.343, 5.998], [-6.884, 1.392, 6.777], [-9.978, -3.967, 6.777], [-13.072, 1.392, 6.777], [-13.237, -1.299, 6.777], [-7.048, -1.299, 6.777], [-10.142, 4.06, 6.777], [-17.011, -0.096, 6.778], [-10.823, -0.096, 6.778], [-4.635, -0.096, 6.778], [-6.189, 3.572, 7.635], [-9.283, -1.787, 7.635], [-12.377, 3.572, 7.635], [-9.283, 1.786, 7.872], [-3.095, 1.786, 7.872], [-15.471, 1.786, 7.872], [-8.702, 3.917, 8.521], [-11.796, -1.442, 8.521], [-5.608, -1.442, 8.521], [-11.419, 1.223, 8.521], [-5.231, 1.223, 8.521], [-8.325, -4.136, 8.521], [-7.727, 0.217, 8.521], [-1.539, 0.217, 8.521], [-13.915, 0.217, 8.521], [-16.118, -0.372, 9.318], [-9.93, -0.372, 9.318], [-3.742, -0.372, 9.318], [-7.09, 2.304, 9.318], [-10.184, -3.055, 9.318], [-13.278, 2.304, 9.318], [-13.921, -1.934, 9.318], [-7.733, -1.934, 9.318], [-10.827, 3.426, 9.318], [-9.282, 1.786, 10.128], [-3.094, 1.786, 10.128], [-6.188, -3.573, 10.128], [-12.376, 0.0, 10.363], [-6.188, 0.0, 10.363], [0.0, 0.0, 10.363], [-5.599, 2.11, 11.078], [-8.703, -3.259, 11.07], [-11.791, 2.104, 11.079], [-14.492, -0.553, 11.072], [-8.309, -0.54, 11.078], [-2.11, -0.549, 11.082], [-7.753, 3.803, 11.082], [-10.844, -1.556, 11.069], [-4.654, -1.562, 11.069], [-9.937, 3.189, 11.845], [-13.021, -2.171, 11.862], [-6.847, -2.176, 11.805], [-10.176, 0.527, 11.859], [-3.975, 0.515, 11.835], [-16.364, 0.514, 11.85], [-7.743, 1.661, 11.84], [-10.835, -3.709, 11.844], [-13.925, 1.638, 11.832], [-12.366, -0.008, 12.689], [-6.183, 0.023, 12.623], [-9.274, -5.349, 12.686], [-15.46, -1.8, 12.83], [-9.288, -1.785, 12.814], [-3.101, -1.786, 12.836], [-8.705, 0.336, 13.676], [-2.515, 0.328, 13.665], [-14.857, 0.269, 13.622], [-8.292, 3.025, 13.695], [-11.391, -2.308, 13.614], [-5.204, -2.32, 13.62], [-10.864, 2.008, 13.656], [-4.646, 2.01, 13.706], [-7.776, -3.359, 13.626], [-6.839, 1.4, 14.308], [-9.946, -3.891, 14.366], [-13.054, 1.451, 14.311], [-13.267, -1.298, 14.399], [-7.1, -1.293, 14.195], [-10.202, 4.07, 14.296], [-16.967, -0.138, 14.37], [-10.798, -0.135, 14.402], [-4.642, -0.152, 14.291], [-15.505, -1.837, 15.12], [-9.18, -1.751, 15.087], [-3.09, -1.715, 15.133], [-9.939, 2.447, 16.401], [-13.177, 2.918, 17.54], [-15.272, 1.539, 16.041], [-16.934, -0.62, 17.107], [-15.777, 4.338, 16.65], [-17.833, 2.189, 17.363], [-19.682, 0.015, 16.581], [-18.848, 5.148, 17.27], [-20.833, 2.688, 16.343], [-22.715, 0.573, 16.848], [-21.67, 5.62, 16.533], [-23.354, 3.443, 17.343], [-16.495, 7.034, 16.994], [-18.886, -1.242, 19.295], [-12.388, 4.946, 19.742], [-14.652, 2.944, 20.036], [-16.711, 0.841, 19.92], [-15.251, 5.764, 19.44], [-17.481, 3.787, 19.848], [-19.587, 1.641, 19.92], [-18.11, 6.667, 19.818], [-20.388, 4.535, 19.781], [-22.42, 2.443, 19.957], [-11.652, 2.067, 19.94], [-13.871, 0.213, 19.285], [-25.253, 3.353, 19.779], [-10.048, 2.484, 22.572], [-12.904, 3.309, 22.572], [-15.046, 1.248, 22.572], [-17.188, -0.813, 22.572], [-15.76, 4.134, 22.572], [-17.902, 2.072, 22.572], [-20.044, 0.011, 22.572], [-18.616, 4.958, 22.572], [-20.758, 2.897, 22.572], [-22.9, 0.836, 22.572], [-21.472, 5.782, 22.572], [-23.614, 3.721, 22.572], [-16.474, 7.019, 22.572], [-18.854, -1.226, 25.357], [-12.428, 4.958, 25.357], [-14.57, 2.897, 25.357], [-16.712, 0.836, 25.357], [-15.284, 5.782, 25.357], [-17.426, 3.721, 25.357], [-19.568, 1.66, 25.357], [-18.14, 6.607, 25.357], [-20.282, 4.546, 25.357], [-22.424, 2.484, 25.357], [-11.714, 2.072, 25.357], [-13.856, 0.011, 25.357], [-25.28, 3.309, 25.357]]}, "work_of_adhesion_is_capped": "The calculated work to part is larger than the metal's own work of cohesion, so the work of adhesion is the latter. The work to part is the interface's, and a margin of under about 0.1 J/m² doesn't settle which would break first.", "run_times": ["search of a film's placings with PET-MAD (148 atoms): 130 s on 16 vCPUs (AMD EPYC).", "r²SCAN+rVV10 relaxation of a slab, 5 runs (52 to 148 atoms): 62 to 1,167 s each on 16 vCPUs (AMD EPYC, Intel Xeon)."]}